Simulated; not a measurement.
{"material": "amorphous Hf₀.₉Y₀.₁O₁.₁₉N₀.₅₁ on 4H-SiC", "family": "amorphous insulators on GaN and silicon carbide", "design": {"channel": "4H-SiC", "host": "Hf", "guest": "Y", "share": 0.1, "nitrogen": 0.3}, "what": "one periodic stack of amorphous Hf₀.₉Y₀.₁O₁.₁₉N₀.₅₁ and 4H-SiC(0001), with two interfaces", "formula": "Hf33Y4C120H24N22O51Si120", "method": "Quenched from the melt with the learned potential PET-MAD, and partly relaxed in r²SCAN with the channel's inner planes held. The barriers use this stack's line-up, HSE06 edges for the channel, and dielectric-dependent PBE0 edges for the vibrating glass. The channel is two mirrored halves, whose backs are capped with hydrogen and face each other across a gap.", "check_against_measurements": {"summary": "Barriers for holes were compared with 18 photoemission values from three groups, mostly of simple oxides on GaN. A change of insulator within one group's values was 0.63 eV off, against 1.03 eV for predicting no change, but among the metal oxides alone it was hardly better than predicting no change. Barriers for electrons failed the same check (1.6 eV off, no better than no change), and oxynitrides, the interface's own dipole and the other properties are unchecked.", "properties": {"barrier for holes": {"bar": "missed, with an error in a change of 0.63 eV, where 0.5 was allowed and predicting no change gives 1.03", "least_change_taken_as_resolved": "0.65 eV"}}, "failed": {"barrier for electrons": "an error in a change of 1.63 eV, against a bar of 0.50 and 1.60 for predicting no change"}}, "known_limit": "Against 12 measured cases on GaN and SiC, ten of this method's conduction edges were within about 0.8 eV, as often high as low. MgO's was about 3 eV too low, and that of an oxide of Al and Ti 1.5 eV too high. So a change in the barrier for electrons between insulators was no better than predicting none.", "caveats": ["By our own rule, a cell is partly crystallised if its cations' strongest Bragg peak is over half a perfect crystal's. Glassy ones have 0.15 to 0.4 of it, and some lie between.", "The hybrid's gaps of these glasses can miss those of real films by about 2 eV either way. Silica's is 9.9 eV against a measured 8.9 (Afanas'ev and Stesmans, 2000), and MgO's barriers on GaN are 2.3 eV for holes and 0.1 for electrons, against a measured 1.2 and 2.8 (Supardan and colleagues, 2019)."], "against_photoemission": "This very pair wasn't compared. In the check's HfO₂ on 4H-SiC, the insulator's conduction edge over the channel's valence edge is 0.23 eV above one group's measured value, and the barrier for holes is 0.57 eV above one group's measured value. Nitrogen moves the valence edge, and this design may miss by another amount.", "quench_ps": 13.8, "partly_crystallised": false, "strongest_bragg_peak_of_the_cations": 0.369, "barriers_ev": {"electrons": 0.228, "holes": 0.953}, "r2scan_gap_at_one_k_point_ev": 2.573, "largest_force_left_ev_angstrom": 0.125, "structure_from_learned_potential": {"lattice_angstrom": [[9.228, 5.328, 0.0], [-9.228, 5.328, 0.0], [0.0, 0.0, 44.045]], "sites_fractional": [["Si", 0.0004, 0.5047, 0.6214], ["Si", 0.17, 0.8387, 0.6243], ["Si", 0.0026, 0.0069, 0.6227], ["Si", 0.1759, 0.3397, 0.6223], ["Si", 0.3329, 0.6711, 0.623], ["Si", 0.3353, 0.1707, 0.6214], ["Si", 0.5068, 0.5046, 0.6222], ["Si", 0.6681, 0.8371, 0.6235], ["Si", 0.5025, 0.0048, 0.6229], ["Si", 0.6692, 0.336, 0.6218], ["Si", 0.8369, 0.6744, 0.6216], ["Si", 0.8362, 0.1721, 0.621], ["C", 0.1677, 0.6714, 0.6083], ["C", 0.3347, 0.0032, 0.6084], ["C", 0.1689, 0.1703, 0.6078], ["C", 0.3396, 0.5071, 0.6085], ["C", 0.5007, 0.8363, 0.6088], ["C", 0.503, 0.3364, 0.6079], ["C", 0.6699, 0.6717, 0.6082], ["C", 0.835, 0.0038, 0.6085], ["C", 0.6692, 0.1706, 0.6077], ["C", 0.8334, 0.5043, 0.608], ["C", 0.0041, 0.8396, 0.6087], ["C", 0.0051, 0.3384, 0.6083], ["Si", 0.1671, 0.6679, 0.5653], ["Si", 0.3332, 1.0, 0.5654], ["Si", 0.1667, 0.1668, 0.565], ["Si", 0.3346, 0.5016, 0.5653], ["Si", 0.4999, 0.8336, 0.5656], ["Si", 0.5005, 0.3337, 0.5649], ["Si", 0.6669, 0.6675, 0.5651], ["Si", 0.8334, 0.0003, 0.5653], ["Si", 0.6667, 0.1671, 0.5649], ["Si", 0.8331, 0.5007, 0.5649], ["Si", 0.0011, 0.8346, 0.5654], ["Si", 0.0011, 0.3342, 0.5651], ["C", 0.1667, 0.5, 0.5509], ["C", 0.3333, 0.8333, 0.5509], ["C", 0.1667, 1.0, 0.5509], ["C", 0.3333, 0.3333, 0.5509], ["C", 0.5, 0.6667, 0.5509], ["C", 0.5, 0.1667, 0.5509], ["C", 0.6667, 0.5, 0.5509], ["C", 0.8333, 0.8333, 0.5509], ["C", 0.6667, 1.0, 0.5509], ["C", 0.8333, 0.3333, 0.5509], ["C", 0.0, 0.6667, 0.5509], ["C", 0.0, 0.1667, 0.5509], ["Si", 0.1667, 0.5, 0.5079], ["Si", 0.3333, 0.8333, 0.5079], ["Si", 0.1667, 1.0, 0.5079], ["Si", 0.3333, 0.3333, 0.5079], ["Si", 0.5, 0.6667, 0.5079], ["Si", 0.5, 0.1667, 0.5079], ["Si", 0.6667, 0.5, 0.5079], ["Si", 0.8333, 0.8333, 0.5079], ["Si", 0.6667, 1.0, 0.5079], ["Si", 0.8333, 0.3333, 0.5079], ["Si", 0.0, 0.6667, 0.5079], ["Si", 0.0, 0.1667, 0.5079], ["C", 0.1667, 0.6667, 0.4935], ["C", 0.3333, 0.0, 0.4935], ["C", 0.1667, 0.1667, 0.4935], ["C", 0.3333, 0.5, 0.4935], ["C", 0.5, 0.8333, 0.4935], ["C", 0.5, 0.3333, 0.4935], ["C", 0.6667, 0.6667, 0.4935], ["C", 0.8333, 0.0, 0.4935], ["C", 0.6667, 0.1667, 0.4935], ["C", 0.8333, 0.5, 0.4935], ["C", 0.0, 0.8333, 0.4935], ["C", 0.0, 0.3333, 0.4935], ["Si", 0.1667, 0.6667, 0.4507], ["Si", 0.3333, 0.0, 0.4507], ["Si", 0.1667, 0.1667, 0.4507], ["Si", 0.3333, 0.5, 0.4507], ["Si", 0.5, 0.8333, 0.4507], ["Si", 0.5, 0.3333, 0.4507], ["Si", 0.6667, 0.6667, 0.4507], ["Si", 0.8333, 0.0, 0.4507], ["Si", 0.6667, 0.1667, 0.4507], ["Si", 0.8333, 0.5, 0.4507], ["Si", 0.0, 0.8333, 0.4507], ["Si", 0.0, 0.3333, 0.4507], ["C", 1.0, 0.5, 0.4365], ["C", 0.1667, 0.8333, 0.4365], ["C", 0.0, 0.0, 0.4365], ["C", 0.1667, 0.3333, 0.4365], ["C", 0.3333, 0.6667, 0.4365], ["C", 0.3333, 0.1667, 0.4365], ["C", 0.5, 0.5, 0.4365], ["C", 0.6667, 0.8333, 0.4365], ["C", 0.5, 1.0, 0.4365], ["C", 0.6667, 0.3333, 0.4365], ["C", 0.8333, 0.6667, 0.4365], ["C", 0.8333, 0.1667, 0.4365], ["Si", 1.0, 0.5, 0.3935], ["Si", 0.1667, 0.8333, 0.3935], ["Si", 0.0, 0.0, 0.3935], ["Si", 0.1667, 0.3333, 0.3935], ["Si", 0.3333, 0.6667, 0.3935], ["Si", 0.3333, 0.1667, 0.3935], ["Si", 0.5, 0.5, 0.3935], ["Si", 0.6667, 0.8333, 0.3935], ["Si", 0.5, 1.0, 0.3935], ["Si", 0.6667, 0.3333, 0.3935], ["Si", 0.8333, 0.6667, 0.3935], ["Si", 0.8333, 0.1667, 0.3935], ["C", 0.1667, 0.6667, 0.3792], ["C", 0.3333, 0.0, 0.3792], ["C", 0.1667, 0.1667, 0.3792], ["C", 0.3333, 0.5, 0.3792], ["C", 0.5, 0.8333, 0.3792], ["C", 0.5, 0.3333, 0.3792], ["C", 0.6667, 0.6667, 0.3792], ["C", 0.8333, 0.0, 0.3792], ["C", 0.6667, 0.1667, 0.3792], ["C", 0.8333, 0.5, 0.3792], ["C", 0.0, 0.8333, 0.3792], ["C", 0.0, 0.3333, 0.3792], ["H", 0.1667, 0.6667, 0.3549], ["H", 0.3333, 0.0, 0.3549], ["H", 0.1667, 0.1667, 0.3549], ["H", 0.3333, 0.5, 0.3549], ["H", 0.5, 0.8333, 0.3549], ["H", 0.5, 0.3333, 0.3549], ["H", 0.6667, 0.6667, 0.3549], ["H", 0.8333, 0.0, 0.3549], ["H", 0.6667, 0.1667, 0.3549], ["H", 0.8333, 0.5, 0.3549], ["H", 0.0, 0.8333, 0.3549], ["H", 0.0, 0.3333, 0.3549], ["Si", 0.9966, 0.5009, 0.9992], ["Si", 0.1615, 0.8329, 0.0006], ["Si", 0.9898, 0.9997, 0.9976], ["Si", 0.1699, 0.3406, 0.9994], ["Si", 0.3302, 0.6653, 0.0009], ["Si", 0.3287, 0.1633, 1.0], ["Si", 0.5017, 0.4968, 0.0022], ["Si", 0.6595, 0.8295, 0.0006], ["Si", 0.4944, 0.9975, 0.9985], ["Si", 0.6628, 0.3296, 0.9998], ["Si", 0.8288, 0.663, 0.9989], ["Si", 0.8302, 0.1669, 0.9993], ["C", 0.1637, 0.6668, 0.0143], ["C", 0.3298, 0.999, 0.0141], ["C", 0.1618, 0.1658, 0.0125], ["C", 0.3358, 0.5018, 0.0151], ["C", 0.4956, 0.8331, 0.0141], ["C", 0.4954, 0.3276, 0.0146], ["C", 0.666, 0.666, 0.0145], ["C", 0.8276, 0.9985, 0.014], ["C", 0.6621, 0.1636, 0.0135], ["C", 0.8295, 0.4983, 0.0139], ["C", 0.9938, 0.8333, 0.0127], ["C", 0.9992, 0.3345, 0.0132], ["Si", 0.1661, 0.6666, 0.0572], ["Si", 0.3331, 0.0001, 0.0571], ["Si", 0.1655, 0.1662, 0.0565], ["Si", 0.3336, 0.5003, 0.0576], ["Si", 0.4994, 0.8338, 0.0571], ["Si", 0.4988, 0.3317, 0.0575], ["Si", 0.6671, 0.6669, 0.0574], ["Si", 0.8327, 0.9998, 0.0569], ["Si", 0.6658, 0.1658, 0.0567], ["Si", 0.8328, 0.4999, 0.0569], ["Si", 0.9985, 0.8334, 0.0566], ["Si", 0.9998, 0.3336, 0.0566], ["C", 0.1667, 0.5, 0.0713], ["C", 0.3333, 0.8333, 0.0713], ["C", 0.1667, 1.0, 0.0713], ["C", 0.3333, 0.3333, 0.0713], ["C", 0.5, 0.6667, 0.0713], ["C", 0.5, 0.1667, 0.0713], ["C", 0.6667, 0.5, 0.0713], ["C", 0.8333, 0.8333, 0.0713], ["C", 0.6667, 1.0, 0.0713], ["C", 0.8333, 0.3333, 0.0713], ["C", 0.0, 0.6667, 0.0713], ["C", 0.0, 0.1667, 0.0713], ["Si", 0.1667, 0.5, 0.1143], ["Si", 0.3333, 0.8333, 0.1143], ["Si", 0.1667, 1.0, 0.1143], ["Si", 0.3333, 0.3333, 0.1143], ["Si", 0.5, 0.6667, 0.1143], ["Si", 0.5, 0.1667, 0.1143], ["Si", 0.6667, 0.5, 0.1143], ["Si", 0.8333, 0.8333, 0.1143], ["Si", 0.6667, 1.0, 0.1143], ["Si", 0.8333, 0.3333, 0.1143], ["Si", 0.0, 0.6667, 0.1143], ["Si", 0.0, 0.1667, 0.1143], ["C", 0.1667, 0.6667, 0.1287], ["C", 0.3333, 0.0, 0.1287], ["C", 0.1667, 0.1667, 0.1287], ["C", 0.3333, 0.5, 0.1287], ["C", 0.5, 0.8333, 0.1287], ["C", 0.5, 0.3333, 0.1287], ["C", 0.6667, 0.6667, 0.1287], ["C", 0.8333, 0.0, 0.1287], ["C", 0.6667, 0.1667, 0.1287], ["C", 0.8333, 0.5, 0.1287], ["C", 0.0, 0.8333, 0.1287], ["C", 0.0, 0.3333, 0.1287], ["Si", 0.1667, 0.6667, 0.1715], ["Si", 0.3333, 0.0, 0.1715], ["Si", 0.1667, 0.1667, 0.1715], ["Si", 0.3333, 0.5, 0.1715], ["Si", 0.5, 0.8333, 0.1715], ["Si", 0.5, 0.3333, 0.1715], ["Si", 0.6667, 0.6667, 0.1715], ["Si", 0.8333, 0.0, 0.1715], ["Si", 0.6667, 0.1667, 0.1715], ["Si", 0.8333, 0.5, 0.1715], ["Si", 0.0, 0.8333, 0.1715], ["Si", 0.0, 0.3333, 0.1715], ["C", 1.0, 0.5, 0.1857], ["C", 0.1667, 0.8333, 0.1857], ["C", 0.0, 0.0, 0.1857], ["C", 0.1667, 0.3333, 0.1857], ["C", 0.3333, 0.6667, 0.1857], ["C", 0.3333, 0.1667, 0.1857], ["C", 0.5, 0.5, 0.1857], ["C", 0.6667, 0.8333, 0.1857], ["C", 0.5, 1.0, 0.1857], ["C", 0.6667, 0.3333, 0.1857], ["C", 0.8333, 0.6667, 0.1857], ["C", 0.8333, 0.1667, 0.1857], ["Si", 1.0, 0.5, 0.2287], ["Si", 0.1667, 0.8333, 0.2287], ["Si", 0.0, 0.0, 0.2287], ["Si", 0.1667, 0.3333, 0.2287], ["Si", 0.3333, 0.6667, 0.2287], ["Si", 0.3333, 0.1667, 0.2287], ["Si", 0.5, 0.5, 0.2287], ["Si", 0.6667, 0.8333, 0.2287], ["Si", 0.5, 1.0, 0.2287], ["Si", 0.6667, 0.3333, 0.2287], ["Si", 0.8333, 0.6667, 0.2287], ["Si", 0.8333, 0.1667, 0.2287], ["C", 0.1667, 0.6667, 0.243], ["C", 0.3333, 0.0, 0.243], ["C", 0.1667, 0.1667, 0.243], ["C", 0.3333, 0.5, 0.243], ["C", 0.5, 0.8333, 0.243], ["C", 0.5, 0.3333, 0.243], ["C", 0.6667, 0.6667, 0.243], ["C", 0.8333, 0.0, 0.243], ["C", 0.6667, 0.1667, 0.243], ["C", 0.8333, 0.5, 0.243], ["C", 0.0, 0.8333, 0.243], ["C", 0.0, 0.3333, 0.243], ["H", 0.1667, 0.6667, 0.2673], ["H", 0.3333, 0.0, 0.2673], ["H", 0.1667, 0.1667, 0.2673], ["H", 0.3333, 0.5, 0.2673], ["H", 0.5, 0.8333, 0.2673], ["H", 0.5, 0.3333, 0.2673], ["H", 0.6667, 0.6667, 0.2673], ["H", 0.8333, 0.0, 0.2673], ["H", 0.6667, 0.1667, 0.2673], ["H", 0.8333, 0.5, 0.2673], ["H", 0.0, 0.8333, 0.2673], ["H", 0.0, 0.3333, 0.2673], ["O", 0.3183, 0.673, 0.6611], ["Hf", 0.2592, 0.5049, 0.8735], ["O", 0.8401, 0.1839, 0.6589], ["Hf", 0.1433, 0.6476, 0.6894], ["O", 0.9883, 0.5607, 0.8376], ["Hf", 0.7672, 0.5108, 0.6913], ["N", 0.0645, 0.4753, 0.8962], ["O", 0.9673, 0.6553, 0.7086], ["N", 0.8043, 0.8775, 0.8992], ["O", 0.5634, 0.5493, 0.9096], ["O", 0.4223, 0.246, 0.7143], ["O", 0.5773, 0.809, 0.7405], ["Hf", 0.572, 0.3172, 0.7487], ["O", 0.0044, 0.7965, 0.845], ["N", 0.1704, 0.8435, 0.6644], ["N", 0.6163, 0.0018, 0.8387], ["Hf", 0.6913, 0.6803, 0.8734], ["Hf", 0.3471, 0.0354, 0.6887], ["N", 0.5177, 0.634, 0.7873], ["N", 0.7431, 0.3506, 0.7204], ["O", 0.3262, 0.6546, 0.9635], ["Y", 0.9346, 0.3718, 0.7513], ["N", 0.507, 0.0375, 0.7173], ["O", 0.3804, 0.5231, 0.7169], ["O", 0.2973, 0.7354, 0.8458], ["Y", 0.118, 0.2718, 0.8028], ["O", 0.6878, 0.3366, 0.8989], ["O", 0.8196, 0.2651, 0.8528], ["Hf", 0.596, 0.1454, 0.8739], ["O", 0.7084, 0.0713, 0.9015], ["O", 0.1538, 0.0362, 0.9062], ["N", 0.8843, 0.862, 0.7302], ["O", 0.6792, 0.3379, 0.6601], ["O", 0.8314, 0.1444, 0.7168], ["Hf", 0.0679, 0.8705, 0.7597], ["O", 0.8214, 0.6528, 0.9607], ["O", 0.3171, 0.1489, 0.9603], ["O", 0.52, 0.4936, 0.9649], ["Y", 0.509, 0.8185, 0.6919], ["N", 0.4791, 0.6039, 0.8518], ["Hf", 0.6893, 0.6952, 0.7539], ["Y", 0.9674, 0.8194, 0.9251], ["O", 0.8421, 0.6846, 0.6597], ["O", 0.647, 0.8224, 0.9633], ["N", 0.3945, 0.0237, 0.8892], ["O", 0.9929, 0.5099, 0.6584], ["Hf", 0.1645, 0.6101, 0.8086], ["O", 0.1557, 0.4445, 0.8341], ["Hf", 0.1623, 0.1818, 0.9395], ["Hf", 0.1544, 0.6168, 0.931], ["Hf", 0.7272, 0.1882, 0.809], ["O", 0.0524, 0.6861, 0.7819], ["O", 0.5502, 0.2276, 0.8344], ["Hf", 0.3793, 0.14, 0.8054], ["O", 0.8602, 0.7651, 0.7864], ["O", 0.3228, 0.3002, 0.8321], ["N", 0.0162, 0.1131, 0.8485], ["Hf", 0.9903, 0.8565, 0.6891], ["O", 0.34, 0.1793, 0.6591], ["N", 0.5586, 0.1466, 0.7777], ["N", 0.975, 0.0067, 0.9574], ["N", 0.1956, 0.3401, 0.6608], ["Hf", 0.892, 0.4563, 0.8762], ["O", 0.001, 0.5156, 0.9624], ["O", 0.474, 0.9888, 0.9611], ["O", 0.5188, 0.4958, 0.6596], ["O", 0.2979, 0.7389, 0.7248], ["Hf", 0.2082, 0.1707, 0.8685], ["O", 0.0669, 0.4456, 0.709], ["Hf", 0.5251, 0.7805, 0.825], ["O", 0.2382, 0.0278, 0.8398], ["O", 0.8325, 0.3979, 0.792], ["Hf", 0.9319, 0.0647, 0.747], ["Hf", 0.7999, 0.0219, 0.8651], ["O", 0.0005, 0.0089, 0.6605], ["Hf", 0.6826, 0.4782, 0.9321], ["N", 0.2588, 0.3379, 0.9005], ["Hf", 0.3228, 0.9795, 0.9327], ["Hf", 0.9575, 0.9241, 0.8223], ["Hf", 0.8573, 0.5867, 0.8071], ["Hf", 0.3655, 0.3721, 0.6889], ["O", 0.2811, 0.9646, 0.7746], ["N", 0.1566, 0.784, 0.9086], ["N", 0.8785, 0.1663, 0.782], ["Hf", 0.6838, 0.175, 0.691], ["O", 0.1675, 0.9462, 0.7179], ["O", 0.8225, 0.1589, 0.9625], ["N", 0.5071, 0.0162, 0.6617], ["O", 0.7013, 0.5448, 0.8393], ["O", 0.6714, 0.5032, 0.7777], ["O", 0.6647, 0.8339, 0.6602], ["Hf", 0.5118, 0.4778, 0.8149], ["Hf", 0.7709, 0.9853, 0.9367], ["O", 0.8338, 0.6115, 0.8981], ["O", 0.6554, 0.3324, 0.9631], ["Hf", 0.3556, 0.6119, 0.7542], ["O", 0.3711, 0.7698, 0.7889], ["N", 0.1638, 0.4759, 0.7744], ["Hf", 0.383, 0.5172, 0.9368], ["N", 0.1995, 0.3625, 0.9609], ["N", 0.0679, 0.0409, 0.7816], ["O", 0.1582, 0.837, 0.9632], ["O", 0.3471, 0.6452, 0.9084], ["Hf", 0.447, 0.9461, 0.7581], ["O", 0.4093, 0.3069, 0.7797], ["Hf", 0.2189, 0.8542, 0.8656], ["O", 0.1005, 0.197, 0.7209], ["O", 0.6465, 0.5462, 0.7204], ["N", 0.7455, 0.8413, 0.8369], ["Hf", 0.0227, 0.2645, 0.6877]]}, "structure_after_r2scan": {"lattice_angstrom": [[9.228, 5.328, 0.0], [-9.228, 5.328, 0.0], [0.0, 0.0, 44.045]], "sites_fractional": [["Si", 0.9988, 0.502, 0.6217], ["Si", 0.1701, 0.835, 0.6246], ["Si", 0.002, 0.0037, 0.6228], ["Si", 0.1764, 0.3364, 0.6226], ["Si", 0.333, 0.6673, 0.6227], ["Si", 0.3352, 0.1671, 0.6212], ["Si", 0.5061, 0.5018, 0.6218], ["Si", 0.6682, 0.8342, 0.6232], ["Si", 0.5031, 0.0015, 0.623], ["Si", 0.6691, 0.3326, 0.622], ["Si", 0.8357, 0.6706, 0.6219], ["Si", 0.8364, 0.1693, 0.6209], ["C", 0.1673, 0.668, 0.6084], ["C", 0.3349, 0.0002, 0.6083], ["C", 0.1685, 0.1671, 0.6078], ["C", 0.3391, 0.504, 0.6083], ["C", 0.5007, 0.8333, 0.6086], ["C", 0.5028, 0.3335, 0.6079], ["C", 0.67, 0.6692, 0.6081], ["C", 0.8351, 0.0014, 0.6084], ["C", 0.6696, 0.1681, 0.6077], ["C", 0.8327, 0.5018, 0.6079], ["C", 0.0033, 0.8365, 0.6091], ["C", 0.0053, 0.3366, 0.6086], ["Si", 0.167, 0.6673, 0.5654], ["Si", 0.3331, 0.9993, 0.5654], ["Si", 0.1665, 0.1663, 0.565], ["Si", 0.3344, 0.501, 0.5653], ["Si", 0.4998, 0.8331, 0.5655], ["Si", 0.5006, 0.3331, 0.565], ["Si", 0.6671, 0.6671, 0.5652], ["Si", 0.8335, 0.9999, 0.5653], ["Si", 0.6667, 0.1667, 0.5649], ["Si", 0.8328, 0.5002, 0.565], ["Si", 0.001, 0.8341, 0.5656], ["Si", 0.0014, 0.3341, 0.5653], ["C", 0.1667, 0.5, 0.5509], ["C", 0.3333, 0.8333, 0.5509], ["C", 0.1667, 1.0, 0.5509], ["C", 0.3333, 0.3333, 0.5509], ["C", 0.5, 0.6667, 0.5509], ["C", 0.5, 0.1667, 0.5509], ["C", 0.6667, 0.5, 0.5509], ["C", 0.8333, 0.8333, 0.5509], ["C", 0.6667, 1.0, 0.5509], ["C", 0.8333, 0.3333, 0.5509], ["C", 0.0, 0.6667, 0.5509], ["C", 0.0, 0.1667, 0.5509], ["Si", 0.1667, 0.5, 0.5079], ["Si", 0.3333, 0.8333, 0.5079], ["Si", 0.1667, 1.0, 0.5079], ["Si", 0.3333, 0.3333, 0.5079], ["Si", 0.5, 0.6667, 0.5079], ["Si", 0.5, 0.1667, 0.5079], ["Si", 0.6667, 0.5, 0.5079], ["Si", 0.8333, 0.8333, 0.5079], ["Si", 0.6667, 1.0, 0.5079], ["Si", 0.8333, 0.3333, 0.5079], ["Si", 0.0, 0.6667, 0.5079], ["Si", 0.0, 0.1667, 0.5079], ["C", 0.1667, 0.6667, 0.4935], ["C", 0.3333, 0.0, 0.4935], ["C", 0.1667, 0.1667, 0.4935], ["C", 0.3333, 0.5, 0.4935], ["C", 0.5, 0.8333, 0.4935], ["C", 0.5, 0.3333, 0.4935], ["C", 0.6667, 0.6667, 0.4935], ["C", 0.8333, 0.0, 0.4935], ["C", 0.6667, 0.1667, 0.4935], ["C", 0.8333, 0.5, 0.4935], ["C", 0.0, 0.8333, 0.4935], ["C", 0.0, 0.3333, 0.4935], ["Si", 0.1667, 0.6667, 0.4507], ["Si", 0.3333, 0.0, 0.4507], ["Si", 0.1667, 0.1667, 0.4507], ["Si", 0.3333, 0.5, 0.4507], ["Si", 0.5, 0.8333, 0.4507], ["Si", 0.5, 0.3333, 0.4507], ["Si", 0.6667, 0.6667, 0.4507], ["Si", 0.8333, 0.0, 0.4507], ["Si", 0.6667, 0.1667, 0.4507], ["Si", 0.8333, 0.5, 0.4507], ["Si", 0.0, 0.8333, 0.4507], ["Si", 0.0, 0.3333, 0.4507], ["C", 1.0, 0.5, 0.4365], ["C", 0.1667, 0.8333, 0.4365], ["C", 0.0, 0.0, 0.4365], ["C", 0.1667, 0.3333, 0.4365], ["C", 0.3333, 0.6667, 0.4365], ["C", 0.3333, 0.1667, 0.4365], ["C", 0.5, 0.5, 0.4365], ["C", 0.6667, 0.8333, 0.4365], ["C", 0.5, 1.0, 0.4365], ["C", 0.6667, 0.3333, 0.4365], ["C", 0.8333, 0.6667, 0.4365], ["C", 0.8333, 0.1667, 0.4365], ["Si", 1.0, 0.5, 0.3935], ["Si", 0.1667, 0.8333, 0.3935], ["Si", 0.0, 0.0, 0.3935], ["Si", 0.1667, 0.3333, 0.3935], ["Si", 0.3333, 0.6667, 0.3935], ["Si", 0.3333, 0.1667, 0.3935], ["Si", 0.5, 0.5, 0.3935], ["Si", 0.6667, 0.8333, 0.3935], ["Si", 0.5, 1.0, 0.3935], ["Si", 0.6667, 0.3333, 0.3935], ["Si", 0.8333, 0.6667, 0.3935], ["Si", 0.8333, 0.1667, 0.3935], ["C", 0.1667, 0.6667, 0.3792], ["C", 0.3333, 0.0, 0.3792], ["C", 0.1667, 0.1667, 0.3792], ["C", 0.3333, 0.5, 0.3792], ["C", 0.5, 0.8333, 0.3792], ["C", 0.5, 0.3333, 0.3792], ["C", 0.6667, 0.6667, 0.3792], ["C", 0.8333, 0.0, 0.3792], ["C", 0.6667, 0.1667, 0.3792], ["C", 0.8333, 0.5, 0.3792], ["C", 0.0, 0.8333, 0.3792], ["C", 0.0, 0.3333, 0.3792], ["H", 0.1667, 0.6667, 0.3549], ["H", 0.3333, 0.0, 0.3549], ["H", 0.1667, 0.1667, 0.3549], ["H", 0.3333, 0.5, 0.3549], ["H", 0.5, 0.8333, 0.3549], ["H", 0.5, 0.3333, 0.3549], ["H", 0.6667, 0.6667, 0.3549], ["H", 0.8333, 0.0, 0.3549], ["H", 0.6667, 0.1667, 0.3549], ["H", 0.8333, 0.5, 0.3549], ["H", 0.0, 0.8333, 0.3549], ["H", 0.0, 0.3333, 0.3549], ["Si", 0.997, 0.4994, 0.9992], ["Si", 0.1624, 0.8328, 0.0005], ["Si", 0.9898, 0.9975, 0.9977], ["Si", 0.1707, 0.3392, 0.999], ["Si", 0.3312, 0.6638, 0.0006], ["Si", 0.3301, 0.1622, 0.0001], ["Si", 0.5028, 0.4957, 0.0023], ["Si", 0.6594, 0.828, 0.0008], ["Si", 0.4949, 0.9963, 0.9986], ["Si", 0.6635, 0.328, 0.0003], ["Si", 0.8292, 0.6614, 0.9992], ["Si", 0.8299, 0.1648, 0.9992], ["C", 0.1645, 0.666, 0.014], ["C", 0.3306, 0.9981, 0.0142], ["C", 0.1627, 0.1646, 0.0124], ["C", 0.3363, 0.5005, 0.015], ["C", 0.4957, 0.8316, 0.0141], ["C", 0.4963, 0.3268, 0.0148], ["C", 0.6665, 0.6651, 0.0146], ["C", 0.8278, 0.9969, 0.0141], ["C", 0.6629, 0.1623, 0.0137], ["C", 0.8302, 0.497, 0.0141], ["C", 0.9944, 0.8318, 0.0129], ["C", 0.9994, 0.333, 0.013], ["Si", 0.1663, 0.6665, 0.0569], ["Si", 0.3333, 0.9999, 0.0571], ["Si", 0.1655, 0.166, 0.0564], ["Si", 0.3338, 0.5001, 0.0574], ["Si", 0.4992, 0.8334, 0.057], ["Si", 0.4989, 0.3315, 0.0575], ["Si", 0.6672, 0.6668, 0.0574], ["Si", 0.8326, 0.9994, 0.0569], ["Si", 0.6658, 0.1655, 0.0567], ["Si", 0.833, 0.4996, 0.0569], ["Si", 0.9984, 0.8331, 0.0565], ["Si", 0.9999, 0.3332, 0.0564], ["C", 0.1667, 0.5, 0.0713], ["C", 0.3333, 0.8333, 0.0713], ["C", 0.1667, 1.0, 0.0713], ["C", 0.3333, 0.3333, 0.0713], ["C", 0.5, 0.6667, 0.0713], ["C", 0.5, 0.1667, 0.0713], ["C", 0.6667, 0.5, 0.0713], ["C", 0.8333, 0.8333, 0.0713], ["C", 0.6667, 1.0, 0.0713], ["C", 0.8333, 0.3333, 0.0713], ["C", 0.0, 0.6667, 0.0713], ["C", 0.0, 0.1667, 0.0713], ["Si", 0.1667, 0.5, 0.1143], ["Si", 0.3333, 0.8333, 0.1143], ["Si", 0.1667, 1.0, 0.1143], ["Si", 0.3333, 0.3333, 0.1143], ["Si", 0.5, 0.6667, 0.1143], ["Si", 0.5, 0.1667, 0.1143], ["Si", 0.6667, 0.5, 0.1143], ["Si", 0.8333, 0.8333, 0.1143], ["Si", 0.6667, 1.0, 0.1143], ["Si", 0.8333, 0.3333, 0.1143], ["Si", 0.0, 0.6667, 0.1143], ["Si", 0.0, 0.1667, 0.1143], ["C", 0.1667, 0.6667, 0.1287], ["C", 0.3333, 0.0, 0.1287], ["C", 0.1667, 0.1667, 0.1287], ["C", 0.3333, 0.5, 0.1287], ["C", 0.5, 0.8333, 0.1287], ["C", 0.5, 0.3333, 0.1287], ["C", 0.6667, 0.6667, 0.1287], ["C", 0.8333, 0.0, 0.1287], ["C", 0.6667, 0.1667, 0.1287], ["C", 0.8333, 0.5, 0.1287], ["C", 0.0, 0.8333, 0.1287], ["C", 0.0, 0.3333, 0.1287], ["Si", 0.1667, 0.6667, 0.1715], ["Si", 0.3333, 0.0, 0.1715], ["Si", 0.1667, 0.1667, 0.1715], ["Si", 0.3333, 0.5, 0.1715], ["Si", 0.5, 0.8333, 0.1715], ["Si", 0.5, 0.3333, 0.1715], ["Si", 0.6667, 0.6667, 0.1715], ["Si", 0.8333, 0.0, 0.1715], ["Si", 0.6667, 0.1667, 0.1715], ["Si", 0.8333, 0.5, 0.1715], ["Si", 0.0, 0.8333, 0.1715], ["Si", 0.0, 0.3333, 0.1715], ["C", 1.0, 0.5, 0.1857], ["C", 0.1667, 0.8333, 0.1857], ["C", 0.0, 0.0, 0.1857], ["C", 0.1667, 0.3333, 0.1857], ["C", 0.3333, 0.6667, 0.1857], ["C", 0.3333, 0.1667, 0.1857], ["C", 0.5, 0.5, 0.1857], ["C", 0.6667, 0.8333, 0.1857], ["C", 0.5, 1.0, 0.1857], ["C", 0.6667, 0.3333, 0.1857], ["C", 0.8333, 0.6667, 0.1857], ["C", 0.8333, 0.1667, 0.1857], ["Si", 1.0, 0.5, 0.2287], ["Si", 0.1667, 0.8333, 0.2287], ["Si", 0.0, 0.0, 0.2287], ["Si", 0.1667, 0.3333, 0.2287], ["Si", 0.3333, 0.6667, 0.2287], ["Si", 0.3333, 0.1667, 0.2287], ["Si", 0.5, 0.5, 0.2287], ["Si", 0.6667, 0.8333, 0.2287], ["Si", 0.5, 1.0, 0.2287], ["Si", 0.6667, 0.3333, 0.2287], ["Si", 0.8333, 0.6667, 0.2287], ["Si", 0.8333, 0.1667, 0.2287], ["C", 0.1667, 0.6667, 0.243], ["C", 0.3333, 0.0, 0.243], ["C", 0.1667, 0.1667, 0.243], ["C", 0.3333, 0.5, 0.243], ["C", 0.5, 0.8333, 0.243], ["C", 0.5, 0.3333, 0.243], ["C", 0.6667, 0.6667, 0.243], ["C", 0.8333, 0.0, 0.243], ["C", 0.6667, 0.1667, 0.243], ["C", 0.8333, 0.5, 0.243], ["C", 0.0, 0.8333, 0.243], ["C", 0.0, 0.3333, 0.243], ["H", 0.1667, 0.6667, 0.2673], ["H", 0.3333, 0.0, 0.2673], ["H", 0.1667, 0.1667, 0.2673], ["H", 0.3333, 0.5, 0.2673], ["H", 0.5, 0.8333, 0.2673], ["H", 0.5, 0.3333, 0.2673], ["H", 0.6667, 0.6667, 0.2673], ["H", 0.8333, 0.0, 0.2673], ["H", 0.6667, 0.1667, 0.2673], ["H", 0.8333, 0.5, 0.2673], ["H", 0.0, 0.8333, 0.2673], ["H", 0.0, 0.3333, 0.2673], ["O", 0.3193, 0.6655, 0.6607], ["Hf", 0.2601, 0.492, 0.8728], ["O", 0.8415, 0.1773, 0.6587], ["Hf", 0.1458, 0.6321, 0.6897], ["O", 0.9969, 0.563, 0.8377], ["Hf", 0.7816, 0.5013, 0.6915], ["N", 0.065, 0.4677, 0.8953], ["O", 0.9772, 0.6497, 0.7097], ["N", 0.8041, 0.8661, 0.8998], ["O", 0.5663, 0.5405, 0.9093], ["O", 0.4259, 0.2344, 0.7135], ["O", 0.5824, 0.8007, 0.7419], ["Hf", 0.5736, 0.3022, 0.7479], ["O", 0.0, 0.7918, 0.8551], ["N", 0.1711, 0.837, 0.6645], ["N", 0.6232, 0.9894, 0.8384], ["Hf", 0.7028, 0.6705, 0.8734], ["Hf", 0.3483, 0.0264, 0.6883], ["N", 0.5233, 0.6165, 0.7876], ["N", 0.7485, 0.3368, 0.7204], ["O", 0.3286, 0.6503, 0.9631], ["Y", 0.9394, 0.3516, 0.7502], ["N", 0.5067, 0.021, 0.7171], ["O", 0.3896, 0.5121, 0.7171], ["O", 0.3006, 0.718, 0.846], ["Y", 0.1213, 0.2559, 0.803], ["O", 0.6852, 0.3263, 0.8988], ["O", 0.8162, 0.2632, 0.8518], ["Hf", 0.5973, 0.1366, 0.8739], ["O", 0.7119, 0.0628, 0.9006], ["O", 0.1628, 0.0308, 0.9082], ["N", 0.8862, 0.8453, 0.7304], ["O", 0.6798, 0.3308, 0.6602], ["O", 0.8298, 0.1247, 0.7166], ["Hf", 0.0758, 0.8574, 0.759], ["O", 0.8219, 0.6494, 0.9612], ["O", 0.319, 0.1483, 0.9609], ["O", 0.5228, 0.4908, 0.9651], ["Y", 0.5106, 0.8068, 0.6919], ["N", 0.4862, 0.5887, 0.8513], ["Hf", 0.6939, 0.6792, 0.7539], ["Y", 0.9726, 0.8129, 0.9257], ["O", 0.8421, 0.6775, 0.6601], ["O", 0.6459, 0.819, 0.9634], ["N", 0.3915, 0.0143, 0.8877], ["O", 0.9865, 0.5089, 0.6587], ["Hf", 0.1684, 0.5959, 0.8084], ["O", 0.1528, 0.4282, 0.8338], ["Hf", 0.163, 0.1767, 0.9399], ["Hf", 0.1556, 0.6041, 0.9309], ["Hf", 0.7294, 0.1746, 0.8089], ["O", 0.0583, 0.6761, 0.7825], ["O", 0.5425, 0.21, 0.8338], ["Hf", 0.3751, 0.1202, 0.804], ["O", 0.8643, 0.7497, 0.7872], ["O", 0.3239, 0.2842, 0.8321], ["N", 0.0217, 0.0986, 0.8492], ["Hf", 0.9933, 0.8488, 0.6885], ["O", 0.3399, 0.1717, 0.6589], ["N", 0.5628, 0.1359, 0.7773], ["N", 0.9753, 0.0025, 0.9575], ["N", 0.198, 0.3339, 0.661], ["Hf", 0.8916, 0.4507, 0.8757], ["O", 0.0015, 0.5127, 0.9624], ["O", 0.4746, 0.9869, 0.9613], ["O", 0.5169, 0.4937, 0.6591], ["O", 0.2989, 0.7191, 0.7245], ["Hf", 0.2167, 0.1561, 0.8691], ["O", 0.0636, 0.4251, 0.7068], ["Hf", 0.5309, 0.7639, 0.8247], ["O", 0.2276, 0.0024, 0.8374], ["O", 0.8441, 0.3845, 0.7912], ["Hf", 0.9319, 0.0459, 0.7475], ["Hf", 0.8046, 0.0077, 0.8649], ["O", 0.001, 0.0075, 0.6611], ["Hf", 0.6843, 0.4716, 0.9328], ["N", 0.2611, 0.3264, 0.9], ["Hf", 0.3241, 0.9764, 0.9323], ["Hf", 0.9713, 0.9091, 0.8244], ["Hf", 0.8582, 0.567, 0.8054], ["Hf", 0.3702, 0.3633, 0.6878], ["O", 0.2892, 0.946, 0.7732], ["N", 0.1658, 0.7774, 0.9099], ["N", 0.8794, 0.1494, 0.7821], ["Hf", 0.6864, 0.1626, 0.691], ["O", 0.1705, 0.9398, 0.7176], ["O", 0.8218, 0.1528, 0.9625], ["N", 0.5081, 0.0079, 0.6617], ["O", 0.7108, 0.5297, 0.8393], ["O", 0.6748, 0.4855, 0.7772], ["O", 0.6672, 0.8309, 0.6599], ["Hf", 0.5167, 0.4593, 0.8157], ["Hf", 0.7709, 0.9792, 0.9369], ["O", 0.838, 0.6006, 0.9], ["O", 0.6578, 0.3274, 0.9636], ["Hf", 0.3596, 0.5964, 0.7544], ["O", 0.3734, 0.751, 0.7889], ["N", 0.1674, 0.4596, 0.774], ["Hf", 0.3877, 0.512, 0.9364], ["N", 0.2022, 0.3604, 0.9604], ["N", 0.0753, 0.0255, 0.7819], ["O", 0.1587, 0.8404, 0.9632], ["O", 0.3474, 0.6332, 0.9076], ["Hf", 0.4624, 0.9341, 0.7581], ["O", 0.4116, 0.2919, 0.7793], ["Hf", 0.2171, 0.8346, 0.8662], ["O", 0.0994, 0.1818, 0.722], ["O", 0.6555, 0.5336, 0.7201], ["N", 0.7535, 0.828, 0.8372], ["Hf", 0.0217, 0.2381, 0.687]]}, "definitions": "The barrier for holes is the channel's valence edge less the insulator's, and that for electrons is the insulator's conduction edge less the channel's. By our own rule, the glass's valence edge passes over one filled level for every 20 anions, which in oxides usually puts it 0.2 to 0.7 eV under the highest, and with nitrogen can put it further. Its conduction edge passes over up to as many empty levels that are spread over fewer than ten atoms.", "run_times": ["r²SCAN and HSE06 on the channel's crystal (8 atoms): 8 s on 16 vCPUs (Intel Xeon).", "melt, quench and vibrations of the glass with PET-MAD, 6 runs (105 atoms): 1,625 to 1,738 s each on 4 vCPUs (AMD EPYC).", "r²SCAN relaxation of the glass in the DFT code, 6 runs (105 atoms): 248 to 1,075 s each on 16 vCPUs (AMD EPYC, Intel Xeon).", "levels of the glass in the DFT code, once with HSE06 and twice with dielectric-dependent PBE0, 6 runs (105 atoms): 567 to 941 s each on 16 vCPUs (AMD EPYC).", "melt and quench of the insulator on the channel with PET-MAD, 10 runs (278 atoms): 1,010 to 2,193 s each on 16 vCPUs (AMD EPYC, Intel Xeon).", "r²SCAN relaxation of the stack in the DFT code, 10 runs (374 atoms): 303 to 658 s each on 16 vCPUs (AMD EPYC, Intel Xeon)."]}